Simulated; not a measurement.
{"formula": "YAuS2", "space_group": "R-3m", "property": "self-trapping of a carrier as a small polaron", "of": {"carrier": "hole"}, "method": {"name": "r²SCAN+rVV10 supercell at one k-point, searched from several distortions in PBEsol, with the carrier's self-interaction avoided by taking its energy from an orbital of the distorted, neutral cell and its forces from a run with a twentieth of it, and corrected for the cell's size", "program": "VASP 6.6.1, with our DFT code for the permittivities, and pydefect 0.10.1 for the correction", "known_error": "In 34 cases in oxides and halides, of which only three were free holes, it agreed with measurement on whether a carrier traps itself."}, "notes": ["A starting distortion around a single atom was calculated for S and Au, and for no other element.", "The values leave out spin–orbit coupling.", "The remaining notes are on the crystal's structure and ground state.", "The gap in r²SCAN+rVV10 is typically 20 to 30% too narrow, by our tests.", "With spin–orbit coupling a gap in r²SCAN+rVV10 is usually too narrow, so it needn't be nearer the real one than the gap without."], "caution": "The crystal's structure or ground state is in some doubt; see the notes after the results.", "values": {"trapping_energy_eV": 0.0}, "structure": {"cell": {"a": 4.06, "c": 22.081}, "sites": [["Y", "3a", 0, 0, 0], ["Au", "3b", 0, 0, 0.5], ["S", "6c", 0, 0, 0.3968]], "relaxed_in": "r²SCAN+rVV10", "starting_structure": "a calculated one from the Alexandria database"}, "ground_state": {"method": "r²SCAN+rVV10", "program": "our DFT code", "energy_above_hull_meV_per_atom": 78, "magnetic_order": "none"}, "notes_on_the_results": {"notes": ["The supercell has 48 atoms, and its images lie 11.2 Å apart. In that cell, at one mean-value k-point, away from Γ, VASP relaxed four starting distortions with PBEsol, and then with r²SCAN+rVV10 the lowest that stayed localised and the likeliest that didn't. In r²SCAN+rVV10, at that k-point, the undistorted cell's highest filled orbital is 52% on S, 34% on Au and 14% on Y, counting only what lies within spheres about the atoms.", "No self-trapped hole was found. Held on and around one S (one with 1 Au and 3 Y neighbours), it costs 0.60 eV more than a free hole at the valence-band top, and is on the verge of spreading out. So the trapping energy is given as 0. A large polaron, wider than the cell, isn't ruled out.", "The remaining notes are on the crystal's structure and ground state.", "Another structure of this formula, one built by analogy with a form of YCuS₂, in space group Pnma, lies 37 meV per atom below the crystal."]}, "run_times": {"this_property": ["Our DFT code, r²SCAN single point, 2 runs (4 atoms): 4 s (100 k-points) and 7 s (400 k-points) on 4 vCPUs (AMD EPYC).", "Our DFT code, r²SCAN single point with band energies, 3 runs (4 atoms, 100 k-points): from 5 s (bands at 18 k-points) to 6 s (bands at 38 k-points) on 4 vCPUs (AMD EPYC), summing to 17 s.", "Our DFT code, r²SCAN DFPT Γ-point phonons, permittivity and Born charges with their ground state (4 atoms, 196 k-points, further k-points of its own for the field's response): 47 s on 4 vCPUs (Intel Xeon).", "pydefect, finite-size charge corrections, 2 runs: 2 to 3 s each on 4 vCPUs (AMD EPYC)."]}}